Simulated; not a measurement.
{"formula": "Tl2Mn2SnS6", "space_group": "C2/m", "property": "Bader charges", "method": {"name": "r²SCAN, with Bader's analysis of the density", "program": "our DFT code", "known_error": "In our tests on over 100 crystals, our DFT code's and VASP's mean charges of an element differed by 0.01 e in the median, and by about 0.3 e at most, in perchlorates, where our DFT code's match a calculation with all the electrons."}, "notes": ["A Bader charge is not an oxidation state: in a salt it's usually smaller, and in an alloy it also counts how the atoms share the space.", "Our own script averages the atoms' charges, and gives any maximum of the density on a bond between two like atoms of a non-metal or metalloid to those atoms.", "Electrons between the atoms, as in an electride, count as an atom's unless the density has a maximum there.", "The values leave out spin–orbit coupling.", "The remaining notes are on the crystal's structure and ground state.", "Without a U, r²SCAN can turn an insulating sulfide or selenide with moments into a metal, as r²SCAN did GaV₄S₈ in our tests, though most such metals had no gap in HSE06 either.", "r²SCAN can give a metal moments that are too large, or that the real one lacks, and can choose the wrong order."], "values": {"mean_charges_e": {"Tl": 0.63, "Mn": 1.35, "Sn": 1.69, "S": -0.94}, "mean_basin_volumes_Å3": {"Tl": 30.0, "Mn": 10.3, "Sn": 14.4, "S": 26.3}}, "structure": {"cell": {"a": 6.243, "b": 10.978, "c": 7.759, "beta": 104.38}, "sites": [["Tl", "4g", 0, 0.1631, 0], ["Mn", "4h", 0, 0.3321, 0.5], ["Sn", "2c", 0, 0, 0.5], ["S", "4i", 0.285, 0, 0.3157], ["S", "8j", 0.2332, 0.1709, 0.6821]], "relaxed_in": "r²SCAN", "starting_structure": "a calculated one from the Alexandria database"}, "ground_state": {"method": "r²SCAN", "program": "our DFT code", "energy_above_hull_meV_per_atom": 27, "magnetic_order": "ferromagnetic"}, "run_times": {"this_property": ["Our DFT code, r²SCAN single point with Bader charges (11 atoms, 480 k-points, spin-polarised): 92 s on 16 vCPUs (Intel Xeon)."]}}